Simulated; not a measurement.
{"formula": "Li2PbTeO6", "space_group": "R3", "property": "spin–orbit splittings at the band edges", "method": {"name": "r²SCAN with spin–orbit coupling", "program": "dft", "known_error": "In our tests on 11 semiconductors with no atom heavier than tellurium, r²SCAN's split-off energies were typically 5% under the measured ones (in Carrier and Wei, arXiv:cond-mat/0403409), while its gaps are usually too narrow, and its spin splittings have had only one test against measurement (Sakano et al., arXiv:1205.3005)."}, "notes": ["The bands, and so the gap, were made self-consistent with spin–orbit coupling, with no atom moved.", "Coordinates of k are in the reciprocal axes of the conventional cell.", "The remaining notes are on the crystal's structure and ground state.", "The gap in r²SCAN is typically 20 to 30% too narrow, by our tests."], "structure": {"cell": {"a": 5.207, "c": 13.945}, "sites": [["Li", "3a", 0, 0, 0], ["Li", "3a", 0, 0, 0.4904], ["Pb", "3a", 0, 0, 0.2119], ["Te", "3a", 0, 0, 0.705], ["O", "9b", 0.0059, 0.3617, 0.4417], ["O", "9b", 0.0059, 0.7115, 0.6174]], "relaxed_in": "r²SCAN", "starting_structure": "a calculated one from the Alexandria database"}, "values": {"r²SCAN_gap_without_the_coupling_eV": 1.62, "r²SCAN_gap_with_the_coupling_eV": 1.63, "valence_top_at": "near k = (0.5, −0.49, 0.99)", "conduction_bottom_at": "Γ", "valence_spin_splitting_meV": 1, "valence_spin_splitting_coefficient_α_eV_Å": "under 0.05", "conduction_spin_splitting_meV": 0, "conduction_spin_splitting_coefficient_α_eV_Å": "under 0.05"}, "ground_state": {"method": "r²SCAN", "program": "dft", "energy_above_hull_meV_per_atom": 9, "magnetic_order": "none"}, "notes_on_the_results": {"notes": ["Without the coupling, neither edge is a threefold level that lies clear of the other bands, so no split-off energy is given.", "Spins at the valence edge: the band's two branches lie 1.0 meV apart. The edge lies 0.019 Å⁻¹ from the zone-boundary point k = (0, 0.5, 1), where time reversal makes them meet, and under 1 meV higher than the band there. Near that point they have no splitting that is linear in k, or one with a coefficient under 0.05 eV Å. The fit gives about 0.035, which is too small to be resolved here.", "Spins at the conduction edge: the band's two branches lie within 1 meV of each other. Near Γ they have no splitting that is linear in k, or one with a coefficient under 0.05 eV Å. The fit gives about 0.022, which is too small to be resolved here.", "The remaining notes are on the crystal's structure and ground state.", "The crystal lies 9 meV per atom above another structure of this formula, one from OQMD in space group Pnn2."]}, "run_times": {"this_property": ["r²SCAN+SOC single point with band energies (10 atoms, 98 k-points, with a search for the band edges over many further k-points): 18 s on 16 vCPUs (Intel Xeon)."]}}